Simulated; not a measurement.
{"fragment": "SiCH3", "formula": "SiCH3", "face": "Mo₅Si₃(110)", "about": "Part of a network of reactions for the thermal atomic layer deposition of Mo5Si3 on itself. The slab was cut from the crystal at rev-vdW-DF2's lattice (a = 9.661, c = 4.905 Å), and is 6.8 Å thick, with its lowest 39% of atoms held and Si outermost. In rev-vdW-DF2 it had the lowest surface energy of 18 endings of 3 low-index faces that aren't polar, each in its smallest cell, at chemical potentials midway between those of the film's equilibria with its two neighbouring solids. In rev-vdW-DF2's tests of this slab with Cl, CO and an adatom, a finer k-mesh than the energies' moved an energy of adsorption by up to 0.01 eV (0.7%), a wider cell (where the site was the same) by 0.010 eV (0.5%), and more held layers by 0.11 eV (5.8%), where the percentages are of those energies' mean size.", "method": "Plane-wave PAW DFT. rev-vdW-DF2 made the structures and vibrations, from starts that learned potentials proposed, and r²SCAN+rVV10, optB88-vdW and RPBE are single points on those structures. optB88-vdW is close kin to rev-vdW-DF2, so their agreement shows little, and RPBE has no dispersion, so it binds large fragments too weakly. A star marks what is adsorbed. Each fragment is alone in its cell on a clean face, where a film that grows is crowded and rough. Energies are electronic, with no zero-point energy unless they say so. The slab is Mo30Si24, with its lowest 21 atoms held, in a cell of 1.01 nm² by 22.5 Å, with a dipole correction. Its k-mesh is 2×2 shifted for structures and 3×3 for energies, which are extrapolated from a Gaussian smearing of 0.2 eV. Each energy had a search for lower electronic states. rev-vdW-DF2's also tested for a magnet, and the other methods have spin only where it found one. Free molecules and solids were relaxed in rev-vdW-DF2 too, in cells and meshes of their own, and each method has one cutoff for them and the slab. Atoms count as bonded within 1.22 times the sum of their covalent radii plus 0.1 Å, and hollows of different stacking aren't told apart. Wavenumbers are with the slab held still, so by the reduced mass the stretch of a bond to one of its atoms is too low, by up to about half where that atom is much the lighter.", "search": "The learned potential PET-MAD relaxed 40 starts, which were made by docking it at random sites. It then tried 16 changes to the lowest. Another learned potential relaxed 96 more starts. DFT relaxed 5 of the proposed structures.", "known_errors": ["Against 9 binding energies of H, O and small molecules on Ru, Rh and Ir, derived from measurements, the mean absolute error was 0.33 eV (29% of the mean size) in rev-vdW-DF2, 0.49 (43%) in r²SCAN+rVV10, 0.33 (29%) in optB88-vdW and 0.29 (25%) in RPBE. In rev-vdW-DF2, all of them were too strong. RPBE's error is mostly that of NH₃ and two alkanes, which it binds too weakly or not at all. In rev-vdW-DF2, 7 differences between them of over 0.2 eV (0.61 on average) were 25% off, and 100% had the right sign. So rev-vdW-DF2 missed our pass mark (0.2 eV and 25%, with differences under 50% off and 85% right in sign). Trends between faces are barely tested. No measured case had a halogen, a precursor or a large ligand, or was on Mo or a compound.", "A random 75 early fragments were searched again, about three times as hard and from another seed. In rev-vdW-DF2 that found a state over 0.1 eV lower (3% of a mean formation energy) in 6 of them, by at most 0.8 eV. The larger ones among them had had about 50 to 65 starts on PET-MAD, where later ones have 112."], "formation_energy_eV": {"reaction": "CH4(g) + SiH4(g) → SiCH3* + 2.5 H2(g)", "rev-vdW-DF2": -0.46, "r²SCAN+rVV10": -0.45, "optB88-vdW": -0.37, "RPBE": 0.07, "range": "0.53 eV, 157% of their mean size (0.09 eV without RPBE)", "signs": "differ, but only by RPBE's"}, "in_rev-vdW-DF2": {"bonded": "Si to 2 Mo and 1 Si", "bonds_to_the_slab_Å": {"Si5–Mo(s)": [2.43, 2.43], "Si5–Si(s)": [2.55]}, "own_bonds_Å": {"C1–H2": 1.1, "C1–H3": 1.1, "C1–H4": 1.1, "C1–Si5": 1.88}, "bader_charge_e": 0.05, "bader_charges_e": {"C1": -0.72, "H2": 0.04, "H3": 0.03, "H4": 0.04, "Si5": 0.67}, "work_function_eV": {"clean": 4.92, "with_it": 4.44}, "d_band_centre_of_the_bonded_atoms_when_clean_eV": -0.32, "largest_move_of_a_slab_atom_Å": 0.16, "wavenumbers_cm-1": "73 79 105 155 240 288 703 724 743 1211 1389 1390 2938 3018 3028", "poses_and_their_eV_above_it_on_the_structures_mesh": [["Si to 2 Mo and 1 Si", 0.0], ["Si to 3 Mo and 3 Si", 0.46]], "structure_Å": "C1 0.00 0.00 2.65; H2 0.16 1.08 2.80; H3 0.59 -0.55 3.41; H4 -1.06 -0.24 2.79; Si5 0.56 -0.52 0.94; Si(s) -0.73 0.69 -0.89; Mo(s) 2.09 0.03 -0.88; Mo(s) 0.14 -2.08 -0.88"}, "run_times": ["a search for a fragment's poses with the learned potential PET-MAD (59 atoms): 119 s on 16 vCPUs (AMD EPYC).", "relaxations with a learned potential, and not DFT (59 atoms): 13 s on one shared H100.", "rev-vdW-DF2 relaxation of a slab, 6 runs (54 to 59 atoms): 20 to 242 s each on 16 vCPUs (AMD EPYC, Intel Xeon).", "rev-vdW-DF2 single point on a slab, with a search for lower electronic states, 3 runs (54 to 59 atoms): 14 to 163 s each on 16 vCPUs (AMD EPYC, Intel Xeon).", "r²SCAN+rVV10 single point on a slab, with a search for lower electronic states, 2 runs (54 to 59 atoms): 102 to 105 s each on 16 vCPUs (AMD EPYC, Intel Xeon).", "optB88-vdW single point on a slab, with a search for lower electronic states, 2 runs (54 to 59 atoms): 19 to 52 s each on 16 vCPUs (AMD EPYC, Intel Xeon).", "RPBE single point on a slab, with a search for lower electronic states, 2 runs (54 to 59 atoms): 16 to 47 s each on 16 vCPUs (AMD EPYC).", "rev-vdW-DF2 force constants of an adsorbate by finite differences in the DFT code (59 atoms): 210 s on 16 vCPUs (AMD EPYC)."]}